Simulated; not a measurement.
{"subject": "Segregation of Sb to the coincidence interface of Cu(111) with β-Si3N4(0001)", "series": ["Guests at the coincidence interface of Cu(111) with β-Si3N4(0001), in which the guest changes", "Sb at the interfaces of Cu (fcc), in which the other material or the faces that meet changes"], "method": "Plane-wave PAW r²SCAN, at a cutoff of 510 eV, with no spin–orbit coupling, zero-point energy or entropy. The periodic cell has 116 sites and one guest for every 0.50 nm² of the interface, 7.6 Å from its images. Its size is fixed, and its second interface, whose atoms are held, is 14.0 Å away across the Cu. The learned potential PET-MAD proposed forms at the interface from 20 starts. r²SCAN relaxed 5 of those forms, mostly the likeliest to be lowest. The perfect crystal, in a cell of 108 sites, was searched likewise. The starts had the guest both on sites and in holes, and an atom that it replaces goes to the perfect crystal. A guest beside a vacancy wasn't tried, and a large one may lie lower there. Nor was it tried on the sites of the Si3N4 or inside that, where it may lie lower. Relaxations ran to 0.015 eV/Å, looser than the program's default, on 6 k-points with a Gaussian smearing of 0.25 eV. Each energy is a single point on 42 k-points, at a smearing of 0.15 eV, with a search for lower electronic states, extrapolated to no smearing. In those the program solves a few k-points and interpolates to the rest, which isn't its default, and the search's trials take a coarser mesh. The other cells' meshes are about as dense. The other methods are such single points on r²SCAN's lowest structures, scaled to their own volume of Cu: PBEsol (480 eV, lengths × 0.9964) and RPBE (480 eV, lengths × 1.0269). Neighbours are an element's atoms up to 1.25 times as far as its nearest. A segregation energy is a form's energy less that of the guest's lowest form in the perfect crystal, so a negative one means that the interface binds it. Whether the guest would dissolve or precipitate isn't tested.", "known_errors": "In our tests on 6 cases at interfaces, twice the area moved the lowest segregation energy by 0.04 eV on average (8% of the mean size, and at most 0.11 eV), and the change in the work of separation by 0.07 eV on average (8% of the mean size, and at most 0.18 eV). Harder searches on other potentials found a form over 0.05 eV lower, in the bulk or at the interface, in none of 20 random cases, and on the faces in 4 of 20. None of those tests had a compound wire or SiO2. ", "lab_check": "Too few measurements could be compared to pass or fail our segregation energies at interfaces. Against the only one, a loosely measured enthalpy at Al's interface with Al₂O₃, r²SCAN bound the guest too weakly, by 57% of the measured size.", "clean_interface": {"method": "r²SCAN", "surface_cells_of_wire_and_partner": [9, 1], "angle_between_their_shortest_lattice_vectors_deg": 0.0, "wire_strain_percent": 0, "partner_principal_strains_percent": [-0.3, -0.3], "wire_thickness_A": 14.0, "partner_thickness_A": 11.8, "wire_atoms_in_a_full_layer": 9, "wire_atoms_added_at_the_interface": -3, "wires_outer_layers": [{"atoms": 6, "spacing_from_the_partners_first_layer_A": 1.36}], "pairs_across_the_interface": {"Cu-N": {"shortest_A": 2.0, "within_2.44_A": {"pairs_per_nm2": 12.0, "mean_A": 2.01}}, "Cu-Si": {"shortest_A": 2.43, "within_2.92_A": {"pairs_per_nm2": 12.0, "mean_A": 2.51}}}, "work_of_separation_J_m2": 2.74, "parted_face": "The faces keep the interface's own arrangement or number of atoms, so they aren't both perfect.", "work_of_adhesion_against_a_perfect_face_J_m2": 2.17, "work_of_parting_one_layer_within_the_wire_J_m2": 2.68, "found_by": "learned potentials' searches over translations and the number of the wire's atoms, with the lowest forms relaxed in r²SCAN. The orientation and termination were chosen, and the interface was kept sharp."}, "in_the_perfect_crystal": [{"form": "in place of Cu", "r²SCAN": {"site_without_the_guest": {"neighbours": "12 Cu at a mean 2.53 Å", "Voronoi_volume_A3": 11.4}, "guest_to_neighbours_A": {"Cu": [2.62, 2.62, 2.62, 2.62, 2.62, 2.62, 2.62, 2.62, 2.62, 2.62, 2.62, 2.62]}, "guest_Voronoi_volume_A3": 12.7, "largest_move_of_the_host_A": 0.09, "guest_Bader_charge_e": 0.08, "guest_Hirshfeld_moment_muB": 0.0}, "PBEsol": {"guest_Hirshfeld_moment_muB": 0.0}, "RPBE": {"guest_Hirshfeld_moment_muB": 0.0}}], "at_the_interface": [{"form": "in place of Cu, 2.8 Å from the plane (the roomiest site)", "such_places_per_nm2": 6.02, "r²SCAN": {"site_without_the_guest": {"neighbours": "10 Cu at a mean 2.51 Å", "Voronoi_volume_A3": 13.0}, "guest_to_neighbours_A": {"Cu": [2.55, 2.55, 2.58, 2.59, 2.61, 2.63, 2.65, 2.68, 2.69, 2.69], "N": [3.43, 3.76]}, "guest_Voronoi_volume_A3": 14.7, "largest_move_of_the_host_A": 0.18, "guest_Bader_charge_e": 0.1, "guest_Hirshfeld_moment_muB": 0.0, "segregation_energy_eV": -0.62}, "PBEsol": {"guest_Hirshfeld_moment_muB": 0.0}, "RPBE": {"guest_Hirshfeld_moment_muB": 0.0}}, {"form": "in place of Cu, 2.7 Å from the plane", "such_places_per_nm2": 6.02, "r²SCAN": {"site_without_the_guest": {"neighbours": "11 Cu at a mean 2.53 Å", "Voronoi_volume_A3": 12.3}, "guest_to_neighbours_A": {"Cu": [2.5, 2.55, 2.55, 2.59, 2.62, 2.64, 2.66, 2.66, 2.7, 2.7, 2.72]}, "guest_Voronoi_volume_A3": 13.7, "largest_move_of_the_host_A": 0.18, "guest_Bader_charge_e": 0.09, "guest_Hirshfeld_moment_muB": 0.0, "segregation_energy_eV": -0.21}}, {"form": "in place of Cu, 2.7 Å from the plane (the tightest site)", "such_places_per_nm2": 6.02, "r²SCAN": {"site_without_the_guest": {"neighbours": "12 Cu at a mean 2.53 Å", "Voronoi_volume_A3": 11.4}, "guest_to_neighbours_A": {"Cu": [2.56, 2.58, 2.59, 2.6, 2.6, 2.61, 2.61, 2.62, 2.64, 2.64, 2.65, 2.66]}, "guest_Voronoi_volume_A3": 12.6, "largest_move_of_the_host_A": 0.15, "guest_Bader_charge_e": 0.04, "guest_Hirshfeld_moment_muB": 0.0, "segregation_energy_eV": -0.05}}, {"form": "in place of Cu, 0.7 Å from the plane", "such_places_per_nm2": 6.02, "r²SCAN": {"site_without_the_guest": {"neighbours": "1 N at a mean 2.00 Å, 7 Cu at a mean 2.52 Å and 2 Si at a mean 2.69 Å", "Voronoi_volume_A3": 12.2}, "guest_to_neighbours_A": {"N": [2.2], "Cu": [2.52, 2.55, 2.57, 2.63, 2.63, 2.65, 2.67], "Si": [2.57, 3.15]}, "guest_Voronoi_volume_A3": 13.8, "largest_move_of_the_host_A": 0.27, "guest_Bader_charge_e": 0.3, "guest_Hirshfeld_moment_muB": 0.0, "segregation_energy_eV": 0.14}}, {"form": "in place of Cu, 0.7 Å from the plane", "such_places_per_nm2": 6.02, "r²SCAN": {"site_without_the_guest": {"neighbours": "1 N at a mean 2.01 Å, 7 Cu at a mean 2.57 Å and 3 Si at a mean 2.94 Å", "Voronoi_volume_A3": 12.8}, "guest_to_neighbours_A": {"N": [2.22], "Cu": [2.51, 2.55, 2.57, 2.64, 2.66, 2.7, 2.76], "Si": [2.82, 3.23, 3.31, 3.52]}, "guest_Voronoi_volume_A3": 14.4, "largest_move_of_the_host_A": 0.23, "guest_Bader_charge_e": 0.43, "guest_Hirshfeld_moment_muB": 0.0, "segregation_energy_eV": 0.16}}], "lowest_form": {"segregation_energy_eV": {"r²SCAN": -0.62, "PBEsol": -0.6, "RPBE": -0.59}, "agreement": "The methods agree on the sign. In r²SCAN, PBEsol and RPBE the interface binds the guest. They span 0.03 eV, or 5% of the largest."}, "cohesion": {"method": "The cell is parted between its two materials by 13 Å of vacuum, with a dipole correction, and relaxed. The change in the work of separation is the guest's energy on the faces less that in its lowest form at the interface (Rice and Wang's measure), so a positive one strengthens it and a negative one embrittles it. This is ideal brittle parting, with no plasticity, and it matters only as far as the guest gathers there. r²SCAN relaxed 7 of the potential's forms on the faces. Some places that would also draw an added Cu atom out of the perfect crystal aren't counted for an added guest. The two materials stay joined at the cell's second interface.", "lab_check": "This sort missed its lab check, of the sign of a guest's effect on adhesion. With the guest in the lowest form that counted on either face, r²SCAN (in some cases r²SCAN+rVV10) had the right sign in 12 of 13 cases where it lowers a measured adhesion, and in 6 of 11 where it raises one (3 of 11 before we found values on oxides' faces unsound, and stopped counting them). With the guest kept on the wire's face those were 9 of 13 and 9 of 11. Most of the measurements are loose, and a bare face can be far more reactive than a real one.", "doubts": ["Some of these results are doubtful; see the notes after them."], "with_the_guest_on_the_face_of_the_wire": {"form": "in place of Cu, 0.4 Å beyond the outermost plane of the face of Cu", "r²SCAN": {"site_without_the_guest": {"neighbours": "7 Cu at a mean 2.49 Å"}, "guest_off_that_site_A": 0.44, "guest_to_neighbours_A": {"Cu": [2.6, 2.61, 2.61, 2.61, 2.76, 2.78, 2.86]}, "largest_move_of_the_host_A": 0.08, "guest_Bader_charge_e": -0.13, "guest_Hirshfeld_moment_muB": 0.0, "change_in_work_function_eV": 0.17, "segregation_energy_eV": -2.26}, "PBEsol": {"guest_Hirshfeld_moment_muB": 0.0}, "RPBE": {"guest_Hirshfeld_moment_muB": 0.0}, "change_in_work_of_separation_eV_per_guest": {"r²SCAN": -1.64, "PBEsol": -1.5, "RPBE": -1.14}, "at_this_coverage": {"r²SCAN": {"J_m2": -0.53, "percent_of_the_clean_work": -19.2}}, "agreement": "The methods agree on the sign. In r²SCAN, PBEsol and RPBE it lowers the work of separation of the interface. They span 0.50 eV, or 30% of the largest."}, "with_the_guest_on_the_face_of_the_other_material": {"form": "added, 1.5 Å beyond the outermost plane of the face of Si3N4", "r²SCAN": {"guest_to_neighbours_A": {"N": [2.12], "Si": [2.61, 3.23]}, "largest_move_of_the_host_A": 0.39, "guest_Bader_charge_e": 0.49, "guest_Hirshfeld_moment_muB": 0.82, "change_in_work_function_eV": -0.56}, "PBEsol": {"guest_Hirshfeld_moment_muB": 0.78}, "RPBE": {"guest_Hirshfeld_moment_muB": 0.82}, "at_this_coverage": {"r²SCAN": {"percent_of_the_clean_work": -5.4}}}, "notes_on_the_results": {"doubts": ["The clean Cu parts more easily within itself, so this isn't where the joint would break, and its own atoms may also gain by staying on the other face.", "So its faces are metastable, and the value of a guest that disturbs them is unsure by up to about 0.7 eV.", "The bare Si3N4 is rough and soft. "]}}, "structure": {"about": "The lowest form at the interface, relaxed in r²SCAN, in Å, from the guest outwards. The interface is normal to z.", "cell": [[7.585, 0.0, 0.0], [-3.792, 6.569, 0.0], [0.0, 0.0, 25.863]], "atoms": "Sb 0.00 0.00 0.00; Cu -2.54 -0.01 -0.20; Cu -1.25 2.22 -0.21; Cu 1.35 2.19 -0.10; Cu -1.24 -2.27 -0.10; Cu 1.41 -0.83 2.03; Cu 1.36 -2.25 -0.11; Cu 2.65 -0.05 -0.11; Cu 0.06 -1.50 -2.22; Cu 1.34 0.71 -2.23; Cu -1.24 0.72 -2.28; N -1.13 0.64 3.18; Cu 0.04 -2.89 1.95; Si -0.87 -1.09 3.32; Cu 0.07 2.89 -2.22; Cu -2.48 -1.51 -2.21; Cu 2.82 1.40 1.94; Cu 2.60 -1.50 -2.23; Si 0.22 1.76 3.30; N 1.58 0.67 3.35; Cu -3.73 2.16 -0.12; Cu -3.75 0.71 -2.23; Cu -2.49 2.90 -2.23; Cu 3.83 -2.23 -0.11; Si -2.76 1.27 3.31; Cu 2.64 -3.09 1.93; N -2.50 -1.68 3.35; Cu -1.20 -0.77 -4.28; Cu 0.06 1.42 -4.29; Cu 4.02 -0.75 1.93; Cu 1.32 -0.77 -4.29; N -0.12 -1.57 4.82; N -2.49 2.98 3.35; Cu -2.47 1.42 -4.30; Cu 0.06 -2.95 -4.27; Cu 2.59 1.42 -4.28; Si 2.43 0.18 4.77; N 0.25 2.65 4.81; Si 1.27 -2.60 4.77; N 2.64 -1.54 4.68; Cu 2.59 -2.97 -4.28; Cu 3.86 -0.76 -4.29; N -3.56 0.86 4.81; Cu -5.00 2.89 -2.21; Cu 5.10 -3.11 1.95; N -1.15 0.65 6.21; Cu 0.06 -0.04 -6.37; Si -0.95 -1.07 6.25; Si 0.24 1.68 6.24; N 1.64 0.66 6.24; Si 4.24 -2.20 4.77; Cu -1.18 -2.24 -6.32; Cu 1.34 2.14 -6.32; Cu -1.18 2.12 -6.36; Cu -2.43 -0.04 -6.37; Cu 2.60 -0.04 -6.33; Cu 1.34 -2.25 -6.33; Si -2.73 1.33 6.25; N -2.54 -1.76 6.24; Cu 5.12 -2.96 -4.27; N -2.54 3.05 6.24; Cu -3.71 2.13 -6.32; Cu 3.88 -2.24 -6.33; N -0.15 -1.55 7.70; Si 2.44 0.18 7.69; N 0.26 2.63 7.70; Si 1.25 -2.57 7.69; N 2.64 -1.54 7.67; Cu 1.32 0.70 -8.37; Cu 0.09 -1.51 -8.39; N -3.56 0.88 7.70; Cu -1.17 0.67 -8.66; Cu -2.39 -1.51 -8.37; Cu 0.08 2.85 -8.38; Cu 2.62 -1.52 -8.35; Si 4.22 -2.22 7.69; Cu -2.44 2.81 -8.37; Cu -3.68 0.66 -8.39; N -1.16 0.65 9.15; Si -0.96 -1.06 9.15; N 1.63 0.67 9.14; Si 0.23 1.68 9.15; Si -2.74 1.34 9.15; N -2.54 -1.77 9.14; N -2.56 3.06 9.14; Cu -4.96 2.86 -8.33; Cu 1.36 -0.68 -10.36; N -0.15 -1.54 10.60; Cu 2.58 1.41 -10.34; Cu 0.11 -3.05 -10.34; Cu -1.09 -0.87 -10.72; Cu 0.13 1.48 -10.72; Si 2.44 0.18 10.59; N 0.24 2.63 10.60; Si 1.24 -2.56 10.59; N 2.63 -1.53 10.61; Cu 2.53 -3.05 -10.36; Cu -2.52 1.37 -10.72; Cu 4.00 -0.86 -10.36; N -3.57 0.89 10.60; Si 4.22 -2.22 10.59; Cu 5.21 -2.96 -10.34; N 1.61 0.67 12.03; Si -0.95 -1.05 12.08; N -1.16 0.66 12.11; Si 0.22 1.70 12.08; N -2.53 -1.75 12.03; N -0.14 -1.54 -12.35; Si -2.75 1.33 12.08; Si 2.44 0.22 -12.39; N 0.24 2.64 -12.35; N -2.56 3.05 12.03; Si 1.21 -2.58 -12.39; N 2.63 -1.53 -12.39; N -3.58 0.88 -12.35; Si 4.25 -2.24 -12.39"}, "run_times": ["relaxations with the learned potential PET-MAD, which propose the guest's sites, 3 runs (108 to 116 atoms): 190 to 216 s each on 16 vCPUs (AMD EPYC).", "r²SCAN relaxation, 20 runs (108 to 117 atoms): 95 to 1,203 s each on 8 vCPUs (AMD EPYC, AMD EPYC 9755, Intel Xeon).", "r²SCAN single point, with a search for lower electronic states, in the DFT code, 6 runs (108 to 116 atoms): 29 to 62 s each on one H200.", "PBEsol stresses of the perfect crystal, for its lattice, in the DFT code (1 atoms): 4 s on 16 vCPUs (AMD EPYC).", "PBEsol single point, with a search for lower electronic states, in the DFT code, 2 runs (108 to 116 atoms): 253 to 352 s each on 16 vCPUs (AMD EPYC).", "PBEsol single point, with a search for lower electronic states, in the DFT code, 2 runs (108 to 116 atoms): 22 to 25 s each on one H200.", "RPBE stresses of the perfect crystal, for its lattice, in the DFT code (1 atoms): 5 s on 16 vCPUs (AMD EPYC).", "RPBE single point, with a search for lower electronic states, in the DFT code, 2 runs (108 to 116 atoms): 420 to 972 s each on 16 vCPUs (Intel Xeon).", "RPBE single point, with a search for lower electronic states, in the DFT code, 4 runs (108 to 117 atoms): 28 to 31 s each on one H100.", "r²SCAN single point, with a search for lower electronic states, in the DFT code, 6 runs (116 to 117 atoms): 30 to 76 s each on one H100.", "r²SCAN single point, with a search for lower electronic states, in the DFT code, 2 runs (116 atoms): 1,294 to 1,729 s each on 16 vCPUs (Intel Xeon).", "RPBE single point, with a search for lower electronic states, in the DFT code, 2 runs (116 atoms): 24 to 31 s each on one H200.", "r²SCAN relaxation (117 atoms): 21 s on one H100.", "PBEsol single point, with a search for lower electronic states, in the DFT code, 4 runs (116 to 117 atoms): 27 to 34 s each on one H100."]}